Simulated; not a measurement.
{"formula": "SmTl", "space_group": "P4/mmm", "property": "electric field gradients and quadrupole couplings", "method": {"name": "r²SCAN", "program": "our DFT code", "known_error": "These runs use our DFT code's usual PAW data, as the ground state did."}, "notes": ["The gradients are for atoms at rest. Vzz is the tensor's principal value of largest size.", "Spin–orbit coupling is left out, which can move the gradients at and beside Tl. In our tests it moved some heavy elements' by next to nothing, and Bi's in Bi₂Se₃ by over half.", "We haven't compared a gradient at Tl with measurement, so the known error doesn't cover it.", "The gradients are those of the magnetic state, whose order, uneven filling of the orbitals or slight distortion can give a site a gradient or an asymmetry that the structure's symmetry forbids. Where it makes a site's atoms differ, the largest is given.", "In our tests on five metals of lanthanides with 4f in the core, each relaxed in both codes, our DFT code's and VASP's gradients at atoms other than the lanthanide and Pt differed by up to a quarter, and small ones and their asymmetries by more.", "The remaining notes are on the crystal's structure and ground state.", "Sm is calculated as trivalent, with its 4f electrons held in the core, so their moment and levels are left out. Its PAW file is pslibrary's, regenerated with an added f projector that was set by agreement with VASP.", "The ground state's values with spin–orbit coupling are our DFT code's without it, plus the changes that VASP finds in r²SCAN, since our DFT code can't add it with our PAW files that hold 4f electrons in the core."], "caution": "The crystal's structure or ground state is in some doubt; see the notes after the results.", "values": {"sites": {"Sm": {"Vzz_1e21_V_per_m2": null}, "Tl": {"Vzz_1e21_V_per_m2": -28.8, "asymmetry": 0.0, "Vzz_axis": "along c"}}}, "structure": {"cell": {"a": 3.592, "c": 4.356}, "sites": [["Sm", "1a", 0, 0, 0], ["Tl", "1d", 0.5, 0.5, 0.5]], "relaxed_in": "r²SCAN", "starting_structure": "a measured one from the Crystallography Open Database"}, "ground_state": {"method": "r²SCAN", "program": "our DFT code", "energy_above_hull_meV_per_atom": 0, "magnetic_order_without_4f_moments": "antiferromagnetic", "kind_of_order_is_decided_in_this_method": false}, "notes_on_the_results": {"notes": ["In 10²¹ V/m², Vzz comes out as −1.2 (asymmetry 0.00) at Sm. That isn't given as a value, since the 4f electrons are frozen as a round shell, which leaves out their own gradient.", "By Löwdin's projections in our DFT code, Tl's p orbital along the axis of Vzz holds 0.86 electrons, and the two across it 0.69 each on average. These counts move charge from anions to cations, so they compare only between sites with like neighbours, and to about 0.03 electron. In our tests an imbalance of under 0.2 electron followed the gradient poorly.", "The remaining notes are on the crystal's structure and ground state.", "The magnetic order is undecided, since the lowest states are too close to rank with confidence. DFT often gives a metal weak moments, outside its 4f shells, that the real one lacks, so this one's may not be real."]}, "run_times": {"this_property": ["Our DFT code, r²SCAN single point with electric field gradients (4 atoms, 8,712 k-points, spin-polarised): 85 s on 16 vCPUs (Intel Xeon).", "Our DFT code, r²SCAN single point with electric field gradients on a coarser k-mesh as a check (4 atoms, 3,468 k-points, spin-polarised): 58 s on 4 vCPUs (Intel Xeon).", "Our DFT code, r²SCAN single point, 2 runs (4 atoms, 1,936 k-points, spin-polarised): 39 to 56 s each on 4 vCPUs (AMD EPYC).", "Together these used 33 vCPU-minutes."]}}